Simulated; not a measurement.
{"formula": "Cs3Ti2Br9", "space_group": "Cmc2_1", "property": "dielectric response", "method": {"name": "r²SCAN+U+rVV10 (U = 1.4 eV on Ti) finite displacements for the vibrations and the Born charges, by forces and Berry phases, and HSE06 perturbation theory for the electronic permittivity, at 0 K, in its magnetic order", "program": "dft", "known_error": "In our tests of this method on magnetic insulators in which HSE06 gave a value, most of them with a U, the electronic permittivity was typically 5% from the measured one (12 crystals, whose mean errors reached 10%), and the static one typically 7% (15, many measured at room temperature, whose mean errors reached 21%)."}, "notes": ["The indices and the reflectance, at normal incidence, hold well below the gap and above the vibrations, and the polarisability is by Clausius and Mossotti's relation. A single permittivity is a mean over directions, and the single index and the reflectance follow from the mean electronic permittivity. The principal indices are listed lowest first, and the birefringence is their spread.", "Tensors have x along a and y in the plane of a and b, and a Born tensor is that of the atom at its site's listed position, with a row for each direction of the field. An element's sites are numbered in the structure's order.", "The listed frequencies are harmonic, at Γ and transverse, with each degenerate set given once. Stability away from Γ wasn't calculated.", "The static permittivity is for a cell that keeps its shape, so it leaves out any part from a piezoelectric strain.", "The remaining notes are on the crystal's structure and ground state.", "In our tests on five chlorides and bromides, the gap in r²SCAN with a U was up to 1.5 eV too narrow.", "r²SCAN+U+rVV10 can choose the wrong magnetic order, or give one to a crystal that really has none.", "A U can give moments to a compound with one d electron that really has none, as it does the metal SrVO₃, and VO₂, whose ions really pair.", "With a U, an order of the d orbitals can distort a crystal far more than it really does."], "caution": "Some of these results are doubtful; see the notes after them.", "structure": {"cell": {"a": 7.521, "b": 13.164, "c": 18.818}, "sites": [["Cs", "4a", 0, 0.0057, 0], ["Cs", "4a", 0, 0.3275, 0.3277], ["Cs", "4a", 0, 0.3349, 0.6737], ["Ti", "4a", 0, 0.3378, 0.0942], ["Ti", "4a", 0, 0.3404, 0.9084], ["Br", "4a", 0, 0.1726, 0.1634], ["Br", "4a", 0, 0.1762, 0.8384], ["Br", "4a", 0, 0.4966, 0.0029], ["Br", "8b", 0.2359, 0.2592, 0.0003], ["Br", "8b", 0.2435, 0.4216, 0.8378], ["Br", "8b", 0.2497, 0.4141, 0.1628]], "relaxed_in": "r²SCAN+U+rVV10 (U = 1.4 eV on Ti)", "starting_structure": "a calculated one from the Materials Cloud three-dimensional crystals database, as copied in the data set Massive Atomic Diversity"}, "values": {"static_permittivity": 6.96, "electronic_permittivity": 3.42, "ionic_permittivity": 3.54, "refractive_index": 1.85, "principal_refractive_indices": [1.807, 1.846, 1.893], "birefringence": 0.087, "reflectance_below_the_gap": 0.089, "electronic_polarisability_Å3_per_formula_unit": 49.6, "static_permittivity_tensor": [[8.53, 0, 0], [0, 5.65, 0], [0, 0, 6.69]], "electronic_permittivity_tensor": [[3.58, 0, 0], [0, 3.26, 0], [0, 0, 3.41]], "born_charges_e": [{"site": "Cs1", "mean": 1.33, "tensor": [[1.5, 0, 0], [0, 1.4, 0], [0, 0, 1.09]]}, {"site": "Cs2", "mean": 1.34, "tensor": [[1.27, 0, 0], [0, 1.33, 0], [0, 0.01, 1.43]]}, {"site": "Cs3", "mean": 1.33, "tensor": [[1.22, 0, 0], [0, 1.33, -0.01], [0, -0.01, 1.43]]}, {"site": "Ti1", "mean": 3.06, "tensor": [[3.7, 0, 0], [0, 2.52, 0.1], [0, 0.12, 2.97]]}, {"site": "Ti2", "mean": 3.33, "tensor": [[4.07, 0, 0], [0, 2.5, -0.14], [0, -0.16, 3.4]]}, {"site": "Br1", "mean": -1.15, "tensor": [[-1.01, 0, 0], [0, -1.38, 0.43], [0, 0.42, -1.07]]}, {"site": "Br2", "mean": -1.18, "tensor": [[-1.01, 0, 0], [0, -1.39, -0.35], [0, -0.4, -1.15]]}, {"site": "Br3", "mean": -1.16, "tensor": [[-0.83, 0, 0], [0, -1.39, 0.02], [0, 0.12, -1.26]]}, {"site": "Br4", "mean": -1.07, "tensor": [[-1.13, 0.16, 0.07], [0.32, -0.76, -0.01], [0.02, -0.04, -1.32]]}, {"site": "Br5", "mean": -1.23, "tensor": [[-1.78, -0.43, 0.8], [-0.31, -0.85, 0.2], [0.4, 0.23, -1.06]]}, {"site": "Br6", "mean": -1.15, "tensor": [[-1.55, -0.34, -0.59], [-0.28, -0.86, -0.23], [-0.43, -0.24, -1.04]]}], "infrared_active_frequencies_cm-1": [21, 22, 31, 34, 35, 35, 46, 47, 47, 49, 49, 50, 51, 51, 52, 54, 55, 57, 58, 59, 60, 60, 61, 62, 66, 73, 76, 82, 84, 84, 86, 87, 92, 94, 96, 103, 106, 109, 109, 110, 114, 115, 116, 117, 117, 123, 124, 132, 135, 136, 163, 167, 170, 171, 219, 247, 247, 248, 255, 269, 274, 281, 289, 290], "permittivity_that_each_adds": [0.0, 0.0, 0.11, 0.16, 0.0, 0.0, 0.05, 0.01, 0.0, 0.01, 0.0, 0.0, 0.0, 0.0, 0.06, 0.02, 0.46, 0.11, 0.0, 0.01, 0.04, 0.42, 0.38, 0.0, 0.13, 0.16, 0.02, 0.01, 0.19, 0.0, 0.0, 0.0, 0.01, 0.0, 0.01, 0.0, 0.0, 0.06, 0.04, 0.0, 0.0, 0.0, 0.01, 0.0, 0.0, 0.0, 0.0, 0.0, 0.0, 0.01, 0.06, 0.0, 0.0, 0.0, 0.31, 0.0, 0.18, 0.2, 0.1, 0.0, 0.15, 0.0, 0.0, 0.02], "other_optical_frequencies_cm-1": [6, 19, 42, 47, 55, 56, 60, 62, 70, 75, 86, 97, 109, 114, 129, 218, 250], "highest_polar_longitudinal_frequency_cm-1": 300}, "ground_state": {"method": "r²SCAN+U+rVV10", "program": "dft", "energy_above_hull_meV_per_atom": 0, "magnetic_order": "ferromagnetic", "kind_of_order_is_decided_in_this_method": false}, "notes_on_the_results": {"notes": ["Perturbation theory here doesn't take r²SCAN with spin, so the electronic permittivity is HSE06's, on the same structure. The field's k-mesh was a little too coarse. So HSE06's response is corrected by half of the change that PBEsol+U shows from that mesh to a converged one, since HSE06's electronic permittivity changed by about that share in our tests. Uncorrected, the mean electronic permittivity is 3.42.", "Of the 3.54 that the ions add to the mean permittivity, 0.46 comes from the vibration at 55 cm⁻¹ (kinetic energy 55% Cs and 41% Br), 0.42 from that at 60 cm⁻¹ (65% Cs and 31% Br) and 0.38 from that at 61 cm⁻¹ (50% Cs and 47% Br). The lowest vibration that adds 0.1 or more is at 31 cm⁻¹ (68% Br and 27% Cs), and adds 0.11. The polar vibrations' mean frequency, weighted by what each adds and taken over inverse squares, is 64 cm⁻¹.", "The lowest optical vibration's kinetic energy is 58% Br, 30% Cs and 12% Ti, and the highest one's 77% Ti and 23% Br.", "The lowest frequency is too near zero to tell whether the crystal would distort, since for such a vibration a real one under 20 cm⁻¹ can't be told from an imaginary one.", "A comparison in PBEsol, with a U of 4 eV on Ti, without dispersion forces, on the crystal relaxed again, gave no result. One of its runs stopped before its end. That relaxation, and any run in PBEsol with phonons or Berry phases, count in this record's times, but not in its values.", "The remaining notes are on the crystal's structure and ground state.", "The crystal's relaxation began in space group P6_3/mmc with 28 atoms in the primitive cell, and didn't keep that symmetry.", "The magnetic order is undecided, since the lowest states are too close to rank with confidence.", "The gap depends on the order: in r²SCAN+U+rVV10 and on the same k-points, another state, with opposed spins and no net moment, has a gap that is 0.06 eV wider."]}, "run_times": {"this_property": ["r²SCAN+U+rVV10 finite-difference Γ-point phonons with their ground state (28 atoms, 16 k-points, spin-polarised): 3.4 h on 16 vCPUs (AMD EPYC).", "r²SCAN+U+rVV10 single point with Berry-phase polarisation, 51 runs (28 atoms, 32 k-points, spin-polarised): 37 s to 5.3 min each on 16 vCPUs, summing to 73 min.", "HSE06 single point (28 atoms, 9 k-points, spin-polarised): 13 min on 16 vCPUs (AMD EPYC).", "HSE06 DFPT permittivity and Born charges with their ground state (28 atoms, 9 k-points, spin-polarised): 2.2 h on 32 vCPUs (AMD EPYC).", "PBEsol+U single point, 2 runs (28 atoms, 12 k-points, spin-polarised): 52 to 69 s each on 4 vCPUs (AMD EPYC).", "PBEsol+U single point (28 atoms, 50 k-points, spin-polarised): 35 s on 16 vCPUs (AMD EPYC).", "PBEsol+U search for the lowest filling of the orbitals (28 atoms, 4 k-points, spin-polarised, light settings): 6.0 min on 4 vCPUs (AMD EPYC).", "PBEsol+U single point with band energies, 4 runs (28 atoms, 50 k-points, spin-polarised): from 38 s (bands at 4 k-points) to 77 s (bands at 28 k-points) on 16 vCPUs (AMD EPYC), summing to 3.5 min.", "PBEsol+U DFPT permittivity and Born charges with their ground state (28 atoms, 9 k-points, spin-polarised): 5.6 min on 16 vCPUs (AMD EPYC).", "PBEsol+U DFPT permittivity and Born charges with their ground state (28 atoms, 16 k-points, 96-point k-mesh for the field's response in a reduced basis, spin-polarised): 9.6 min on 32 vCPUs (AMD EPYC).", "PBEsol+U relaxation, 2 runs (28 atoms, spin-polarised): 44 s (12 k-points, 6 steps) and 58 s (50 k-points, 2 steps) on 16 vCPUs (AMD EPYC).", "PBEsol+U DFPT Γ-point phonons, permittivity and Born charges with their ground state, unfinished (28 atoms, 16 k-points, spin-polarised): 75 min on 16 vCPUs (AMD EPYC).", "Together these used 177 vCPU-hours."]}}